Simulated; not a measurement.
{"formula": "Sr2YCu2AlO7", "space_group": "Ima2", "property": "band gap", "method": {"name": "HSE06, without phonons or spin–orbit coupling", "program": "dft", "known_error": "In our tests on nine magnetic oxides of copper, HSE06's gap was always wider than the measured one, by 1.4 eV on average."}, "notes": ["Excitations within a partly filled d shell can absorb light far below this gap.", "Coordinates of k are in the reciprocal axes of the conventional cell.", "The remaining notes are on the crystal's structure and ground state.", "A non-collinear magnetic order, of which none was calculated, may be lower.", "r²SCAN can choose the wrong magnetic order, or give one to a crystal that really has none."], "values": {"band_gap_eV": 2.77, "gap_type": "indirect", "valence_top_at": "zone-boundary point k = (0.5, 0.5, 0)", "conduction_bottom_at": "zone-boundary point k = (0, 0.5, 0.5)", "least_direct_gap_eV": 3.47, "least_direct_gap_at": "zone-boundary point k = (0, 0.5, 0.5)", "sizes_of_the_largest_moments_within_atomic_spheres_μB": {"Cu": 0.68}}, "structure": {"cell": {"a": 22.528, "b": 5.487, "c": 5.359}, "sites": [["Sr", "8c", 0.1528, 0.0173, 0], ["Y", "4a", 0, 0, 0.0027], ["Cu", "8c", 0.0729, -0.0006, 0.5035], ["Al", "4b", 0.25, 0.5742, 0.9665], ["O", "4b", 0.25, 0.6476, 0.6407], ["O", "8c", 0.0626, 0.2451, 0.249], ["O", "8c", 0.0659, 0.7459, 0.2578], ["O", "8c", 0.1799, 0.0514, 0.5239]], "relaxed_in": "r²SCAN", "starting_structure": "a calculated one from the Materials Project"}, "ground_state": {"method": "r²SCAN", "program": "dft", "energy_above_hull_meV_per_atom": 7, "band_gap_eV": 0.47, "magnetic_order": "antiferromagnetic"}, "run_times": {"this_property": ["HSE06 single point with band energies (26 atoms, 25 k-points, bands at 7 k-points, spin-polarised): 2.7 min on 16 vCPUs (AMD EPYC)."]}}